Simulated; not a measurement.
{"formula": "Ca2Mn2O2SeS", "space_group": "Cm", "property": "magnetic ordering temperature, exchange couplings and magnons", "method": {"name": "r²SCAN fit to collinear orders' energies, with a classical Monte Carlo", "program": "Our DFT code and UppASD 6.0.2", "known_error": "On insulators in our tests, it came within a quarter of the measured ordering temperature for 8 of 17, and was mostly too high."}, "notes": ["The couplings are from the energies of collinear orders, with the relaxed crystal held. 24 runs were made, in cells of up to 32 atoms. The k-meshes have 20 to 60 points.", "The Curie–Weiss temperature is much rougher than an ordering temperature, and can have the wrong sign where couplings compete.", "A coupling's neighbours are the number of such pairs that an atom of its first site has, on average.", "With the same couplings, quantum spins S would have mean-field and Curie–Weiss temperatures (S + 1)/S times as large as these classical ones.", "For Cr, Mn, Fe and Ni, r²SCAN's couplings are about 1.2 to 2.2 times too strong (judging by Alaei et al., arXiv:2504.15764). Classical spins order too low, which partly hides that in the temperature.", "An element's sites are numbered as they come in the structure.", "The remaining notes are on the crystal's structure and ground state.", "r²SCAN can choose the wrong magnetic order, or give one to a crystal that really has none."], "caution": "Some of these results are doubtful; see the notes after them.", "structure": {"cell": {"a": 13.447, "b": 3.821, "c": 5.857, "beta": 89.86}, "sites": [["Ca", "2a", 0, 0, 0], ["Ca", "2a", 0.3273, 0, 0.4977], ["Mn", "2a", 0.6029, 0, 0.596], ["Mn", "2a", 0.711, 0, 0.115], ["O", "2a", 0.5892, 0, 0.9367], ["O", "2a", 0.7339, 0, 0.4481], ["Se", "2a", 0.3263, 0, 0.9927], ["S", "2a", -0.0029, 0, 0.4937]], "relaxed_in": "r²SCAN", "starting_structure": "a calculated one from the Open Quantum Materials Database"}, "values": {"neel_temperature_K": 202, "mean_field_temperature_K": 631, "curie_weiss_temperature_K": -687, "model_keeps_the_order": true, "magnon_bandwidth_meV": 65, "fastest_magnon_speed_km_per_s": 23, "mean_spins_with_what_they_induce_μB": {"Mn1": 5.0, "Mn2": 5.0}, "chief_couplings": [{"pair": "Mn1–Mn2", "distance_Å": 3.17, "neighbours": 1, "spins": "opposed", "J_meV": -70.5}, {"pair": "Mn1–Mn2", "distance_Å": 3.37, "neighbours": 1, "spins": "opposed", "J_meV": -42.3}, {"pair": "Mn1–Mn2", "distance_Å": 4.96, "neighbours": 2, "spins": "parallel", "J_meV": -0.8}, {"pair": "Mn1–Mn2", "distance_Å": 5.1, "neighbours": 2, "spins": "parallel", "J_meV": -0.6}, {"pair": "Mn1–Mn2", "distance_Å": 6.28, "neighbours": 2, "spins": "half opposed", "J_meV": -0.8}, {"pair": "Mn1–Mn2", "distance_Å": 6.37, "neighbours": 2, "spins": "half opposed", "J_meV": -1.0}, {"pair": "Mn1–Mn1", "distance_Å": 3.82, "neighbours": 2, "spins": "opposed", "J_meV": -28.4}, {"pair": "Mn1–Mn1", "distance_Å": 5.86, "neighbours": 2, "spins": "parallel", "J_meV": -1.4}, {"pair": "Mn1–Mn1", "distance_Å": 6.99, "neighbours": 4, "spins": "half opposed", "J_meV": -0.45}, {"pair": "Mn1–Mn1", "distance_Å": 6.99, "neighbours": 4, "spins": "opposed", "J_meV": -0.24}, {"pair": "Mn2–Mn2", "distance_Å": 3.82, "neighbours": 2, "spins": "opposed", "J_meV": -26.5}, {"pair": "Mn2–Mn2", "distance_Å": 5.86, "neighbours": 2, "spins": "parallel", "J_meV": -0.8}]}, "ground_state": {"method": "r²SCAN", "program": "our DFT code", "energy_above_hull_meV_per_atom": 0, "magnetic_order": "antiferromagnetic"}, "repeats": [{"of": "a fit to the energies of spin orders", "report": ["Exchange couplings from the energies of collinear orders, by VASP with r²SCAN, with the relaxed crystal held. 17 runs were made, in cells of up to 16 atoms. The k-meshes have 16 to 36 points.", "They are fitted to E = −Σ J e·e over pairs of unit vectors, so a positive J favours parallel spins. There are 8 couplings, out to 6.3 Å, which take in those of longer bonds. Of those, 1 is too small to tell from none, and taken as none. The fit has no separate term for one bond within that reach, at 5.86 Å, so its coupling is either missing or taken in by others. The fit misses the energies by 0.76 meV per spin, over a range of 170. The spins are Mn1 5.0 and Mn2 5.0 μB, by the orders' net moments.", "The chief couplings in meV, each with the first atom's number of such neighbours and how their spins lie: Mn1–Mn2 −71.0 (1 at 3.17 Å, opposed), −42.8 (1 at 3.37 Å, opposed), −1.1 (2 at 4.96 Å, parallel), −0.9 (2 at 5.10 Å, parallel); Mn1–Mn1 −28.0 (2 at 3.82 Å, opposed), −3.0 (2 at 5.86 Å, parallel); Mn2–Mn2 −27.6 (2 at 3.82 Å, opposed).", "All of one atom's couplings add up to: Mn1 +160, Mn2 +165 meV. In such a sum each counts as positive where it favours this order. In the model, parallel spins lie 169 meV per spin above this order, with the structure held. A ground state's lead needn't agree, since there parallel spins relax a structure of their own.", "In the model this order is stable against every small turn, so no spiral, canting or other order lies lower.", "In a classical Monte Carlo (UppASD) it orders at 230 K, against 629 K in mean field. In one direction its order has next to no stiffness, since its layers are hardly coupled or since couplings cancel, and a lone layer of such spins never quite orders. So the Monte Carlo's figure is only an estimate: the temperature at which the order spreads across the finite sample that was simulated, or across one of its layers. The real temperature would depend on the anisotropy, which is left out. The Curie–Weiss temperature is −682 K for these classical spins, and would be (S + 1)/S times that for quantum spins S with the same magnons.", "Magnons, by UppASD's linear spin-wave theory without anisotropy: their band is 65 meV wide, and long waves travel at 22 km/s in the fastest direction. Their speed in the slowest couldn't be settled."], "run_times": {"this_calculation": ["UppASD, classical Heisenberg Monte Carlo temperature scan with the model's ground state and spin waves (4 spins and 18 couplings per cell, supercells of some thousands of spins): 36 s on 16 vCPUs (AMD EPYC)."]}}], "notes_on_the_results": {"notes": ["They are fitted to E = −Σ J e·e over pairs of unit vectors, so a positive J favours parallel spins. There are 14 couplings, out to 7.0 Å, which take in those of longer bonds. Of the couplings, 2 are too small to tell from none, and taken as none. The fit misses the energies by 0.29 meV per spin, where those energies span 170 meV per spin.", "All of one atom's couplings add up to: Mn1 +165, Mn2 +161 meV. In such a sum each counts as positive where it favours this order. In the model, parallel spins lie 170 meV per spin above this order, with the structure held.", "In the model this order is stable against every small turn, so no spiral, canting or other order lies lower.", "In one direction its order has next to no stiffness, since its layers or chains are hardly coupled or since couplings cancel, and a lone layer or chain of such spins never quite orders. So the Monte Carlo's figure is only an estimate: the temperature at which the order spreads across the finite sample that was simulated, or across one of its layers. Whether and where the real crystal orders would depend on its anisotropy and on quantum fluctuations, which are left out.", "The magnons are from linear spin-wave theory without anisotropy. The long waves' speed in the slowest direction couldn't be settled.", "The remaining notes are on the crystal's structure and ground state.", "Without a U, the gap in r²SCAN of a compound with moments on an open d shell can be several times too narrow."]}, "run_times": {"this_property": ["Our DFT code, r²SCAN single point, 12 runs (spin-polarised): from 9 s to 21 s (both of those: 16 atoms, 36 k-points) on 16 vCPUs (AMD EPYC), summing to 2.7 min.", "Our DFT code, r²SCAN single point, 12 runs (spin-polarised): from 15 s (8 atoms, 60 k-points) to 36 s (16 atoms, 40 k-points) on 4 vCPUs (AMD EPYC), summing to 4.5 min.", "UppASD, classical Heisenberg Monte Carlo temperature scan with the model's ground state and spin waves (4 spins and 36 couplings per cell, supercells of some thousands of spins): 29 s on 16 vCPUs (AMD EPYC).", "Together these used 69 vCPU-minutes."]}}